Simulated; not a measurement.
{"formula": "CuZnGa3", "space_group": "C2/m", "property": "optical response and colour of a metal", "method": {"name": "r²SCAN", "program": "dft", "known_error": "In our tests on 21 metals, its reflectance near 633 nm missed the measured one by 4 percentage points in the median, but by 19 to 28 in copper, TiN and AuAl₂, and in an earlier test by 38 in VN."}, "notes": ["The spectrum is that of independent particles, without local fields or spin–orbit coupling. The free electrons' damping isn't calculated, but taken as 0.1 eV. The transitions between bands are smeared by 0.1 eV, and their lifetimes, which would smooth peaks and dips, are left out.", "A reflectance is a flat surface's at normal incidence, and the colour is that of its mirror reflection in daylight. They and ε are means over polarisations. The film is free-standing and has that mean ε, and the sunlight is AM1.5G. The sphere is far smaller than the wavelength, and a value for a range is a mean over photon energy. The dip is the lowest clear local minimum from 390 to 750 nm, and its place is only rough.", "r²SCAN puts the filled d bands of Cu too high, so any transitions from them begin too low, in a true metal by some tenths of an eV.", "The lowest plasmon is taken as the first energy at which ε₁ rises through zero with an ε₂ under 2, or under 5 if that zero is sharp. The strongest peak of energy loss can lie far higher. Over 8 eV ε₁ often grazes zero, so the plasmon can be many eV wide, and another zero could have counted. Its energy hasn't been tested against measurement."], "values": {"unscreened_plasma_energy_of_free_electrons_eV": 8.31, "least_unscreened_plasma_energy_over_polarisations_eV": 7.4, "polarisation_of_plasmon_and_onset": "in the direction in which the crystal conducts best", "lowest_plasmon_eV": 13.62, "interband_onset_eV": null, "reflectance_percent": {"450 nm": 80, "550 nm": 78, "633 nm": 79, "650 nm": 79}, "permittivity_at_633_nm": {"ε1": -26, "ε2": 24}, "dip_in_reflectance": {"wavelength_nm": 580, "reflectance_percent": 77}, "interband_ε2": {"0.5 eV": 126, "0.75 eV": 80, "1 eV": 58, "1.25 eV": 39, "1.5 eV": 31, "2 eV": 23, "3 eV": 10, "5 eV": 3.3}, "plasmonic_quality_−ε1/ε2_at_633_nm": 1.1, "colour_CIELAB": {"L*": 91, "a*": 0, "b*": -2, "C*": 2}, "sunlight_absorbed_by_an_opaque_piece_percent": 17, "daylight_through_a_10_nm_film_percent": 13, "width_of_hyperbolic_range_eV": 0.0, "absorption_of_a_small_sphere_in_water_um2_per_um3": {"400 to 700 nm": 6.6, "700 to 1350 nm": 1.8}, "mean_interband_ε2_from_800_to_2500_nm": 62}, "structure": {"cell": {"a": 8.273, "b": 7.783, "c": 5.861, "beta": 119.4}, "sites": [["Cu", "4i", 0.2439, 0, 0.4924], ["Zn", "4i", 0.4144, 0, 0.2401], ["Ga", "4i", 0.0942, 0, 0.7774], ["Ga", "8j", 0.1656, 0.253, 0.1937]], "relaxed_in": "r²SCAN", "starting_structure": "a calculated one from the Alexandria database"}, "ground_state": {"method": "r²SCAN", "program": "dft", "energy_above_hull_meV_per_atom": 107, "magnetic_order": "none"}, "notes_on_the_results": {"notes": ["The free electrons' plasma energy is 8.31 eV (8.8 at 15° from c, 8.7 along b and 7.4 at 45° from a). The plasmon is given for light polarised in the direction in which the crystal conducts best. With the transitions between bands, the lowest plasmon lies at 13.62 eV, where that polarisation's ε₁ rises through zero and ε₂, with the free electrons' part, is 0.47.", "For light polarised in the direction in which the crystal conducts best, the ε₂ of the transitions between bands is already over 1 at 0.3 eV, the lowest energy that is looked at, so no onset is given. A clear window, in which it stays under 1 just above the plasmon, is looked for only where the plasmon lies under 5 eV.", "At 633 nm, by axis, ε is −40 + 22i at 7° from c, −24 + 18i along b and −14 + 31i nearly perpendicular to the bc plane. Depending on the polarisation, the reflectance runs from 69 to 87%, a contrast of 17 points by the unrounded values.", "The absorption of a small sphere of it in water has no strong, clear peak between 0.5 and 5 eV, but rises to 90 μm² per μm³ by 5 eV. The sphere's plasmon needs ε₁ near −3.5 and a small ε₂."]}, "run_times": {"this_property": ["r²SCAN single point with independent-particle optics (10 atoms, 360 k-points, 122 bands, k·p interpolation between the k-points): 8.3 min on 4 vCPUs (Intel Xeon)."]}}